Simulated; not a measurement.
{"formula": "SrZnSb2", "space_group": "Pnma", "property": "surface energy and work function", "of": {"face": "(0 0 1)", "termination": "SrZnSb (out of SrZnSb2), with Sb (out of SrZnSb2) at 0.25 Å and SrZnSb2 at 2.20 Å beneath it as cut"}, "method": {"name": "r²SCAN+rVV10 on a slab", "program": "dft"}, "notes": ["The cut isn't flat, but goes round some atoms.", "The slab is bare and stoichiometric. A learned potential (PET-OMat) chose its cut and starting positions, from which r²SCAN+rVV10 relaxed it.", "The values leave out spin–orbit coupling."], "caution": "Some of these results are doubtful; see the notes after them.", "structure": {"cell": {"a": 22.764, "b": 4.381, "c": 4.428}, "sites": [["Sr", "4c", 0.1162, 0.25, 0.2267], ["Zn", "4c", 0.2501, 0.25, 0.7261], ["Sb", "4c", 0.0013, 0.25, 0.7181], ["Sb", "4c", 0.3223, 0.25, 0.2265]], "relaxed_in": "r²SCAN+rVV10", "starting_structure": "a measured one from the Crystallography Open Database", "slab": {"atoms": 48, "thickness_A": 13.3, "surface_cell": {"a": 4.38, "b": 22.76, "gamma": 90.0}}}, "values": {"surface_energy_J_per_m2": null, "work_function_eV": null}, "ground_state": {"method": "r²SCAN+rVV10", "program": "dft", "energy_above_hull_meV_per_atom": 0, "magnetic_order": "none"}, "notes_on_the_results": {"notes": ["Those differ slightly, which adds to the error of any difference between the runs, and can by itself fail a check.", "More than 3.5 Å below the face, neighbouring atoms move 0.6 Å against each other as the slab relaxes, so it may no longer be a piece of this crystal. So its figures are unreliable, and none is given as a value.", "The cut breaks 12.0 Sr–Sb (3.41 to 3.45 Å), 4.0 Sb–Sb (3.32 Å), 4.0 Sr–Zn (3.77 Å), 4.0 Zn–Sb (2.76 Å) and 4.0 Zn–Zn (3.11 Å) bonds per nm², for the two new faces together.", "The remaining notes are on the crystal's structure and ground state.", "The ground state's bands, in r²SCAN+rVV10, touch or overlap only slightly, and that functional can close a real gap."], "on_the_method": {"known_error": "None applies, since it gives no value."}}, "run_times": {"this_property": ["The learned potential PET-OMat, first guess at the structure, which DFT may not use (16 atoms): 9 s on 4 vCPUs (AMD EPYC).", "The learned potential PET-OMat, screening and relaxations of candidate slabs, 3 runs (at most 112 atoms): from 56 s (1 face) to 9.9 min (15 faces) on 16 vCPUs (AMD EPYC), summing to 12 min.", "r²SCAN+rVV10 relaxation in a fixed cell, 3 runs (48 atoms, 18 k-points, cell with vacuum): from 2.0 min (6 steps) to 3.8 min (7 steps) on 16 vCPUs (Intel Xeon), summing to 8.7 min.", "r²SCAN+rVV10 single point, 5 runs: from 34 s (32 atoms, 243 k-points) to 2.5 min (48 atoms, 39 k-points, cell with vacuum) on 16 vCPUs, summing to 8.1 min.", "r²SCAN+rVV10 single point (16 atoms, 585 k-points): 2.4 min on 4 vCPUs (Intel Xeon Platinum 8375C).", "r²SCAN+rVV10 single point with band energies (48 atoms, 39 k-points, bands at 15 k-points, cell with vacuum): 3.6 min on 16 vCPUs (Intel Xeon).", "r²SCAN+rVV10 relaxation in a fixed cell (32 atoms, 36 k-points, cell with vacuum, 4 steps): 9.9 min on 16 vCPUs (Intel Xeon).", "r²SCAN+rVV10 single point (32 atoms, 81 k-points, cell with vacuum): 3.3 min on 16 vCPUs (AMD EPYC).", "Together these used 12 vCPU-hours.", "These runs were for 4 cuts of its faces together."]}}